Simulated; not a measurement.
{"formula": "Mg3SeS2", "space_group": "Cc", "property": "relaxed structure and formation energy", "method": {"name": "r²SCAN", "program": "dft", "known_error": "On compounds other than oxides and halides in our tests, it missed measured formation enthalpies by 0.06 eV per atom and volumes by 1.6% on average. Its competing phases and elements may have used any of our builds. Put on one zero, their energies agreed within 0.13 meV per atom in nine of ten, but about one magnetic run in fifty ended in another state."}, "notes": ["A learned potential took the relaxation's first steps, and DFT finished it. No distortion of lower symmetry was looked for, except any that an order of spins or orbitals brings, so the crystal may be unstable against one.", "The hull is built from a list of measured and predicted phases of these elements, in the same method. Most of those were relaxed by a learned potential and then loosely by DFT, which in a few left the potential's cell as it was.", "A label such as Mg1 counts that element's sites, in the structure's order.", "The formation energy is relative to hcp Mg, trigonal Se and orthorhombic S₈.", "Our list of phases has no other structure of this formula, so none was compared.", "The gap in r²SCAN is typically 20 to 30% too narrow, by our tests."], "values": {"formation_energy_eV_per_atom": -1.582, "energy_above_hull_meV_per_atom": 27, "cohesive_energy_eV_per_atom": 3.84, "band_gap_eV": 3.74, "gap_is_direct": true, "least_direct_gap_eV": 3.74, "density_g_per_cm3": 2.51, "volume_Å3_per_atom": 23.83, "magnetic_order": "none", "dimensions_of_bonding": 3, "is_polar": true, "nearest_neighbours_Å": {"Mg–S": 2.45, "Mg–Se": 2.55}, "neighbours": {"Mg1": "3 S at 2.46 Å and 1 Se at 2.56 Å [MgS₃Se tetrahedron]", "Mg2": "3 S at 2.46 Å and 1 Se at 2.56 Å [MgS₃Se tetrahedron]", "Mg3": "2 S at 2.45 Å and 2 Se at 2.55 and 2.57 Å [MgS₂Se₂ tetrahedron, angles 106 to 113°]", "Se": "4 Mg (1 at 2.55, 2 at 2.56 and 1 at 2.57 Å)", "S1": "4 Mg (1 at 2.45 and 3 at 2.46 Å)", "S2": "4 Mg (1 at 2.45 and 3 at 2.46 Å)"}, "shortest_distances_of_other_pairs_Å": {"Mg–Mg": 3.95}, "lowest_mixture_of_other_formulas": [{"formula": "MgS", "space_group": "Fm-3m", "share_of_atoms": 0.667, "formation_energy_eV_per_atom": -1.677, "structure_is_from": "the Materials Project"}, {"formula": "MgSe", "space_group": "P6_3mc", "share_of_atoms": 0.333, "formation_energy_eV_per_atom": -1.473, "structure_is_from": "the Materials Project"}], "energy_above_that_mixture_meV_per_atom": 27}, "structure": {"cell": {"a": 7.048, "b": 12.214, "c": 7.043, "beta": 109.4}, "sites": [["Mg", "4a", 0, 0.0828, 0], ["Mg", "4a", 0.0153, 0.2435, 0.5009], ["Mg", "4a", 0.0179, 0.4105, 0.013], ["Se", "4a", 0.3858, 0.0851, 0.1286], ["S", "4a", 0.3856, 0.2524, 0.6301], ["S", "4a", 0.3863, 0.4172, 0.1297]], "relaxed_in": "r²SCAN", "before_relaxation": {"source": "a calculated one from the Alexandria database", "space_group": "Cc", "cell": {"a": 7.103, "b": 12.309, "c": 7.078, "beta": 109.44}, "sites": [["Mg", "4a", 0, 0.0828, 0], ["Mg", "4a", 0.016, 0.2433, 0.5008], ["Mg", "4a", 0.0192, 0.4101, 0.0136], ["Se", "4a", 0.3861, 0.0849, 0.1273], ["S", "4a", 0.3859, 0.2524, 0.6293], ["S", "4a", 0.3869, 0.4171, 0.1292]]}}, "notes_on_the_results": {"notes": ["Through their 1 Se and 3 S, Mg1 and Mg2 each share corners with 12 Mg (Mg–S/Se–Mg 107 to 111°). Through its 2 Se and 2 S, Mg3 shares corners with 12 Mg (Mg–S/Se–Mg 107 to 111°).", "The MgSe in the mixture lies 11 meV per atom below a measured form, which is in space group Fm-3m (COD 9008673).", "The relaxed crystal is itself among the listed phases, one from Alexandria.", "No moments survive from a start with parallel spins.", "The band gap is direct, at Γ."]}, "run_times": {"relaxation_and_ground_state": ["The learned potential PET-MAD, first guess at the structure, which DFT may not use (12 atoms): 12 s on 4 vCPUs (Intel Xeon).", "r²SCAN single point, 2 runs (12 atoms): 28 s (135 k-points) and 42 s (36 k-points, spin-polarised) on 4 vCPUs.", "r²SCAN relaxation (12 atoms, 36 k-points, 4 steps): 30 s on 4 vCPUs (Intel Xeon Platinum 8259CL).", "r²SCAN single point with band energies, 2 runs (12 atoms, 36 k-points): 10 s (bands at 18 k-points) and 20 s (bands at 64 k-points) on 4 vCPUs (AMD EPYC 9R45).", "Together these used 9.5 vCPU-minutes."]}}